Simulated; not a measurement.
{"material": "amorphous SiO₂/largely crystalline HfO₂ with an oxide layer of 50% Dy and 50% Ra, at 3.6×10¹⁴ cations/cm²", "family": "thinner and thicker dipole layers between amorphous silica and largely crystalline hafnia", "design": {"dopant": "Ra", "codopant": "Dy", "share": 50, "cations": 4}, "added_cations_1e14_per_cm2": {"Dy": 1.81, "Ra": 1.81}, "method": "Learned potentials made this structure. NEP89 quenched the two films, and PET-MAD relaxed them, and then, with every mass set to 25 u, melted the middle of the stack at 5000 K, held it at 3200 K for 4.5 ps, cooled it to 1400 K in 9 ps and then to 100 K, and relaxed it. r²SCAN in our DFT code at 500 eV (PAW, Γ point, dipole correction) then relaxed it for up to 12 steps, towards 0.12 eV/Å. Atoms tagged 0 stayed where the potentials put them, and those tagged 2 moved as one body. The undoped stacks' and crystalline oxides' values were calculated beforehand in our DFT code, with the same PAW files. A threshold shift is the vacuum step of a blank, which is the same stack with a layer of HfO₂, less this stack's. The learned potential is poor for open 4f shells, so it melted Y in place of Dy, and only the DFT relaxation tells the two apart. There Dy is trivalent, with its 4f electrons held in the core, so their levels are left out of the gap. The blank's layer has as many cations as this one. What HSE06 adds to the blank is taken from a blank with eight. No cell was tested for whether bonds still join the silica to the hafnia.", "check_against_measurements": "At this dose the method failed its check. With La, Al and Y, mean shifts from the blank were 0.165 V off, where predicting no shift gives 0.166, though the three came out in the measured order. From the stack with no layer, which wasn't the check's zero, they were 0.05 V off. The measured values were interpolated or scaled from other doses, and the other elements and quantities are unchecked at this one. Measured with Dy alone, in other stacks: about −0.25 V from a 1 nm cap, of which an unknown share reached the interface (Van Elshocht et al., Journal of Vacuum Science and Technology B 27, 209, 2009). No measured shift was compared for Ra.", "limits": "There is no silicon channel, gate metal or fixed charge, and the layer was put at the interface by hand. The potentials have no explicit long-range electrostatics. PET-MAD's energies favour large dipoles more than r²SCAN's do, so it probably exaggerates differences between layers. The slab's free faces can set its gap. The melt's height is fixed by an assumed volume for each oxide, which the added thickness mostly repeats.", "note": "This is one small glass. Its step scatters from glass to glass by 0.6 to 1.2 V, depending on the layer, so only the mean of many is a prediction. A state's shares are as our DFT code divides it among the atoms, and another division would give other shares.", "caution": "Some of these results are doubtful; see the notes after them.", "zero_of_the_shifts": "The blank only adds HfO₂ to HfO₂, which should shift nothing, yet its vacuum step lies 0.21 ± 0.05 V from that of the stack with no layer, for an unknown cause. So the zero of these shifts is unsure by about that much, and those from the blank were mostly more negative than the measured ones.", "threshold_shift_of_all_cells_V": {"mean": -0.518, "standard_error": 0.079, "cells": 128, "mean_from_the_stack_with_no_layer": -0.305}, "r2SCAN": {"vacuum_step_hafnia_less_silica_eV": -0.502, "slab_gap_eV": 3.872, "highest_filled_state_shares": {"O": 0.95, "Si": 0.0, "Hf": 0.05, "Dy": 0.0, "Ra": 0.0}, "lowest_empty_state_shares": {"O": 0.56, "Si": 0.06, "Hf": 0.28, "Dy": 0.06, "Ra": 0.04}, "threshold_shift_V": -0.961, "largest_force_left_eV_per_angstrom": 0.758, "dopants": {"Dy": {"effective_coordination_number": 4.9, "oxygen_bond_angstrom": 2.214, "share_of_its_oxygens_on_Si": 0.56, "share_of_its_oxygens_on_Hf": 0.44}, "Ra": {"effective_coordination_number": 6.13, "oxygen_bond_angstrom": 2.826, "share_of_its_oxygens_on_Si": 0.38, "share_of_its_oxygens_on_Hf": 0.69}}, "Si_O_Si_bridges": 42, "oxygens_on_one_Si": 12, "O_O_bonds": 0}, "structure_from_the_learned_potentials": {"cell_angstrom": [10.5, 10.5, 28.0], "elements": "O Si O Si O O Si Si O Si O Si O O O O Si O O O O Si Si O O O Si O O O O O Si O O O O Si O O O O Si O O Si Si Si O O O Si O O Si O O O O O O Si Si O O O O O Si Si Si Si O O O O O Hf O Hf O Hf O O O O Hf O O O Hf O O O Hf Hf O O O O O Hf O O O Hf O O O O O Hf Hf Hf Hf Hf Hf O O Hf O O O O Hf Hf O Hf O O Hf O Hf O O O O Hf Hf Hf O O O O Dy Ra O Dy O O O O Ra", "tags": "110001111000001110101000011001101010100010010100000011001001111111111100121211121111221212211211111221221222122112122122212212122222111122121211111111111", "positions_angstrom": [[1.621, 10.199, 10.439], [6.712, 2.699, 11.171], [5.775, 4.204, 5.506], [0.482, 7.724, 6.15], [7.397, 4.171, 7.516], [2.686, 3.719, 9.951], [5.568, 10.497, 10.721], [4.558, 7.968, 11.753], [1.56, 7.103, 13.098], [7.151, 4.893, 6.069], [1.87, 5.605, 8.385], [2.647, 4.184, 8.395], [4.549, 8.046, 6.407], [10.038, 4.964, 7.381], [6.756, 2.638, 9.579], [7.327, 5.203, 10.297], [6.478, 6.442, 9.772], [0.224, 9.252, 5.605], [7.502, 7.722, 9.754], [6.677, 8.81, 7.52], [8.335, 2.611, 11.626], [1.114, 0.074, 6.058], [10.056, 5.0, 5.75], [2.691, 8.866, 8.31], [0.391, 0.531, 7.426], [1.277, 4.754, 12.127], [1.806, 3.456, 11.273], [0.072, 7.45, 7.725], [1.223, 1.496, 5.276], [10.257, 5.96, 9.879], [5.833, 1.357, 11.624], [8.544, 4.627, 5.245], [2.906, 9.457, 9.801], [0.797, 4.043, 5.269], [5.518, 4.154, 14.641], [3.434, 2.932, 5.561], [6.845, 10.25, 9.774], [5.918, 7.465, 7.038], [4.088, 4.281, 7.66], [10.306, 6.548, 5.267], [4.402, 7.42, 13.251], [8.363, 1.619, 7.611], [0.286, 5.98, 8.406], [0.251, 3.028, 10.894], [2.669, 10.062, 6.111], [0.596, 4.141, 15.721], [9.507, 0.617, 8.233], [7.537, 9.067, 8.866], [5.611, 6.534, 8.331], [2.092, 7.518, 6.098], [8.942, 9.605, 8.338], [4.738, 3.371, 6.463], [10.355, 0.771, 12.203], [9.58, 1.116, 9.745], [7.131, 2.637, 8.001], [1.788, 3.089, 7.523], [1.571, 2.924, 15.382], [5.706, 2.26, 7.234], [6.842, 6.506, 6.101], [3.452, 4.934, 13.406], [10.472, 8.708, 11.795], [9.73, 1.78, 11.157], [10.461, 7.643, 12.999], [3.316, 8.2, 10.772], [9.507, 6.331, 12.878], [5.441, 6.689, 11.113], [4.194, 10.492, 9.872], [1.989, 9.942, 13.132], [0.958, 10.03, 11.963], [1.932, 5.556, 13.389], [1.808, 2.898, 5.885], [3.081, 8.616, 6.745], [9.302, 2.265, 18.42], [2.098, 8.927, 22.751], [7.659, 7.916, 16.668], [5.599, 8.925, 22.747], [7.504, 5.441, 16.932], [0.225, 6.337, 18.579], [5.444, 7.973, 18.64], [3.849, 2.528, 22.313], [4.492, 6.037, 16.632], [3.907, 6.44, 18.511], [0.379, 4.662, 17.269], [1.73, 2.235, 17.955], [3.852, 3.997, 20.922], [7.351, 3.996, 20.931], [7.159, 6.853, 18.555], [2.107, 6.484, 22.695], [6.995, 2.911, 17.49], [0.348, 4.0, 20.934], [7.348, 2.523, 22.317], [9.46, 4.056, 15.435], [4.129, 1.603, 14.686], [9.098, 6.483, 22.702], [3.911, 9.659, 18.609], [8.821, 3.908, 17.475], [2.096, 5.646, 19.063], [1.155, 5.38, 14.808], [3.746, 0.067, 16.854], [2.102, 3.676, 22.743], [7.353, 1.271, 20.731], [4.266, 2.905, 13.352], [3.857, 6.525, 20.736], [0.341, 1.274, 20.736], [0.218, 10.287, 17.013], [5.601, 5.114, 21.219], [0.346, 9.246, 20.937], [7.352, 6.524, 20.74], [9.96, 8.255, 14.405], [3.847, 9.245, 20.93], [9.097, 3.675, 22.751], [9.138, 9.106, 17.47], [5.538, 5.696, 13.262], [3.85, 7.776, 22.323], [0.449, 0.995, 18.612], [0.348, 7.779, 22.33], [9.099, 5.116, 21.226], [2.944, 8.065, 17.905], [5.6, 1.232, 22.683], [7.349, 7.776, 22.327], [3.848, 1.27, 20.731], [9.031, 10.394, 19.112], [7.351, 9.243, 20.932], [5.6, 6.481, 22.696], [7.391, 1.163, 18.512], [0.347, 2.528, 22.321], [2.088, 10.315, 19.175], [5.6, 10.359, 21.214], [0.351, 6.526, 20.745], [9.097, 8.927, 22.755], [2.097, 10.363, 21.22], [5.596, 3.673, 22.743], [3.014, 1.973, 16.506], [7.67, 0.038, 16.914], [8.981, 7.73, 18.956], [9.073, 5.177, 19.048], [2.097, 1.236, 22.687], [9.097, 10.363, 21.22], [5.641, 4.428, 16.698], [2.102, 5.116, 21.221], [5.882, 3.767, 12.101], [9.095, 1.232, 22.694], [6.955, 6.607, 14.075], [4.223, 3.227, 17.238], [9.262, 4.95, 11.288], [5.925, 9.366, 15.329], [5.683, 0.147, 19.057], [8.812, 6.508, 15.229], [10.43, 7.414, 16.92], [5.687, 5.328, 18.952], [5.471, 9.317, 11.843], [2.699, 2.516, 12.198], [1.869, 8.84, 15.483]]}, "structure_after_r2SCAN": {"cell_angstrom": [10.5, 10.5, 28.0], "elements": "O Si O Si O O Si Si O Si O Si O O O O Si O O O O Si Si O O O Si O O O O O Si O O O O Si O O O O Si O O Si Si Si O O O Si O O Si O O O O O O Si Si O O O O O Si Si Si Si O O O O O Hf O Hf O Hf O O O O Hf O O O Hf O O O Hf Hf O O O O O Hf O O O Hf O O O O O Hf Hf Hf Hf Hf Hf O O Hf O O O O Hf Hf O Hf O O Hf O Hf O O O O Hf Hf Hf O O O O Dy Ra O Dy O O O O Ra", "tags": "110001111000001110101000011001101010100010010100000011001001111111111100121211121111221212211211111221221222122112122122212212122222111122121211111111111", "positions_angstrom": [[1.65, 10.084, 10.507], [6.704, 2.644, 11.178], [5.775, 4.204, 5.506], [0.482, 7.724, 6.15], [7.397, 4.171, 7.516], [2.734, 3.577, 9.88], [5.6, 10.436, 10.717], [4.685, 7.852, 11.768], [1.629, 7.029, 13.206], [7.151, 4.893, 6.069], [1.87, 5.605, 8.385], [2.647, 4.184, 8.395], [4.549, 8.046, 6.407], [10.038, 4.964, 7.381], [6.788, 2.633, 9.576], [7.425, 5.187, 10.207], [6.514, 6.409, 9.754], [0.224, 9.252, 5.605], [7.501, 7.722, 9.745], [6.677, 8.81, 7.52], [8.346, 2.55, 11.628], [1.114, 0.074, 6.058], [10.056, 5.0, 5.75], [2.691, 8.866, 8.31], [0.391, 0.531, 7.426], [1.504, 4.867, 11.833], [1.88, 3.397, 11.225], [0.072, 7.45, 7.725], [1.223, 1.496, 5.276], [10.231, 5.957, 9.862], [5.892, 1.277, 11.586], [8.544, 4.627, 5.245], [2.939, 9.37, 9.847], [0.797, 4.043, 5.269], [5.664, 3.813, 14.618], [3.434, 2.932, 5.561], [6.857, 10.261, 9.727], [5.918, 7.465, 7.038], [4.088, 4.281, 7.66], [10.306, 6.548, 5.267], [4.639, 7.338, 13.287], [8.363, 1.619, 7.611], [0.286, 5.98, 8.406], [0.277, 3.0, 10.997], [2.669, 10.062, 6.111], [1.2, 3.611, 15.565], [9.507, 0.617, 8.233], [7.537, 9.067, 8.866], [5.611, 6.534, 8.331], [2.092, 7.518, 6.098], [8.942, 9.605, 8.338], [4.738, 3.371, 6.463], [10.346, 0.694, 12.207], [9.647, 1.135, 9.731], [7.131, 2.637, 8.001], [1.788, 3.089, 7.523], [2.657, 2.911, 15.106], [5.706, 2.26, 7.234], [6.842, 6.506, 6.101], [3.533, 4.952, 13.449], [10.49, 8.646, 11.897], [9.749, 1.738, 11.18], [10.536, 7.587, 13.096], [3.403, 8.121, 10.818], [9.662, 6.232, 12.869], [5.501, 6.578, 11.083], [4.211, 10.416, 9.894], [1.978, 9.879, 13.23], [0.98, 9.97, 12.034], [1.998, 5.45, 13.273], [1.808, 2.898, 5.885], [3.081, 8.616, 6.745], [9.874, 1.75, 18.404], [2.709, 8.403, 22.601], [8.087, 7.389, 16.608], [6.209, 8.401, 22.597], [8.078, 4.834, 16.739], [0.795, 5.848, 18.408], [5.98, 7.414, 18.539], [4.46, 2.003, 22.164], [4.872, 5.37, 16.59], [4.412, 5.928, 18.424], [0.981, 4.253, 17.051], [1.986, 1.663, 17.265], [4.462, 3.473, 20.773], [7.961, 3.472, 20.782], [7.733, 6.325, 18.406], [2.718, 5.96, 22.546], [7.619, 2.345, 17.32], [0.959, 3.476, 20.785], [7.959, 1.999, 22.168], [10.228, 2.896, 15.434], [4.53, 1.145, 14.506], [9.709, 5.959, 22.553], [4.548, 9.098, 18.464], [9.453, 3.296, 17.322], [2.652, 5.051, 18.943], [1.086, 4.914, 14.526], [4.445, -0.552, 16.667], [2.713, 3.152, 22.593], [7.963, 0.746, 20.582], [4.118, 2.759, 13.627], [4.468, 6.001, 20.587], [0.952, 0.75, 20.587], [0.819, 9.661, 16.935], [6.212, 4.59, 21.07], [0.957, 8.721, 20.788], [7.962, 5.999, 20.591], [9.98, 8.107, 14.52], [4.458, 8.721, 20.781], [9.707, 3.15, 22.601], [9.687, 8.581, 17.264], [5.639, 5.443, 13.319], [4.461, 7.252, 22.174], [1.026, 0.447, 18.438], [0.959, 7.254, 22.181], [9.709, 4.591, 21.077], [3.393, 7.542, 17.912], [6.211, 0.707, 22.533], [7.96, 7.251, 22.178], [4.458, 0.746, 20.582], [9.65, 9.856, 18.951], [7.962, 8.718, 20.783], [6.211, 5.957, 22.547], [8.001, 0.627, 18.379], [0.958, 2.003, 22.171], [2.774, 9.975, 18.991], [6.21, 9.835, 21.064], [0.961, 6.002, 20.596], [9.707, 8.402, 22.605], [2.708, 9.838, 21.07], [6.207, 3.149, 22.594], [3.706, 1.337, 16.373], [8.289, -0.45, 16.758], [9.551, 7.217, 18.79], [9.691, 4.658, 18.875], [2.708, 0.711, 22.538], [9.708, 9.839, 21.071], [6.152, 3.858, 16.697], [2.712, 4.592, 21.071], [5.872, 3.73, 12.049], [9.706, 0.708, 22.544], [7.198, 6.207, 14.042], [4.943, 2.43, 17.302], [9.289, 4.9, 11.274], [6.674, 9.115, 14.951], [6.295, -0.395, 18.921], [9.153, 6.098, 15.166], [10.911, 6.863, 16.709], [6.27, 4.768, 18.776], [5.596, 9.208, 11.788], [2.705, 2.468, 12.207], [2.456, 8.374, 15.39]]}, "notes_on_the_results": {"known_limit": "Where our DFT code holds a lanthanide's 4f shell in the core, it uses pslibrary's PAW files with an added f projector. That projector was set by agreement with VASP, so a repeat in VASP isn't wholly independent. "}, "run_times": ["melt and quench of 2 cells with the learned potential PET-MAD, 64 runs (153 atoms): 2,595 to 5,361 s each on 4 vCPUs (AMD EPYC, Intel Xeon).", "r²SCAN relaxation in our DFT code, 128 runs (153 atoms): 208 to 2,687 s each on 16 vCPUs (AMD EPYC, Intel Xeon).", "HSE06 single point in our DFT code, 4 runs (153 atoms): 413 to 945 s each on 16 vCPUs (AMD EPYC, Intel Xeon)."]}